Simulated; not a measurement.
{"formula": "Ca3Mn2Cu2Sb4", "space_group": "P-3m1", "property": "relaxed structure and formation energy", "method": {"name": "r²SCAN", "program": "dft", "known_error": "On magnetic metals in our tests, it missed measured formation enthalpies by 0.08 eV per atom and volumes by 2% on average. Its competing phases and elements may have used any of our builds. Put on one zero, their energies agreed within 0.13 meV per atom in nine of ten, but about one magnetic run in fifty ended in another state."}, "notes": ["A learned potential took the relaxation's first steps, and DFT finished it. No distortion of lower symmetry was looked for, except any that an order of spins or orbitals brings, so the crystal may be unstable against one.", "The hull is built from a list of measured and predicted phases of these elements, in the same method. Most of those were relaxed by a learned potential and then loosely by DFT, which in a few left the potential's cell as it was.", "In our tests the cohesive energies of 22 transition metals missed by 0.4 eV per atom on average, and a compound carries its elements' errors in proportion.", "A label such as Ca1 counts that element's sites, in the structure's order.", "Our list of phases has no other structure of this formula, so none was compared.", "r²SCAN can give a metal moments that are too large, or that the real one lacks, and can choose the wrong order."], "caution": "Some of these results are doubtful; see the notes after them.", "structure": {"cell": {"a": 4.462, "c": 15.733}, "sites": [["Ca", "1a", 0, 0, 0], ["Ca", "2c", 0, 0, 0.2608], ["Mn", "2d", "1/3", "2/3", 0.4448], ["Cu", "2d", "1/3", "2/3", 0.8673], ["Sb", "2d", "1/3", "2/3", 0.1303], ["Sb", "2d", "1/3", "2/3", 0.6176]], "relaxed_in": "r²SCAN", "before_relaxation": {"source": "a calculated one from the Alexandria database", "space_group": "P-3m1", "cell": {"a": 4.469, "c": 15.734}, "sites": [["Ca", "1a", 0, 0, 0], ["Ca", "2c", 0, 0, 0.262], ["Mn", "2d", "1/3", "2/3", 0.4413], ["Cu", "2d", "1/3", "2/3", 0.8644], ["Sb", "2d", "1/3", "2/3", 0.1302], ["Sb", "2d", "1/3", "2/3", 0.6164]]}}, "values": {"formation_energy_eV_per_atom": -0.722, "energy_above_hull_meV_per_atom": 1, "cohesive_energy_eV_per_atom": 3.51, "band_gap_eV": 0.0, "states_at_fermi_level_per_eV_per_atom": 0.03, "unenhanced_sommerfeld_coefficient_mJ_per_K2_per_mol_of_atoms": 0.06, "density_g_per_cm3": 5.17, "volume_Å3_per_atom": 24.66, "magnetic_order": "antiferromagnetic", "kind_of_order_is_decided_in_this_method": true, "net_moment_μB_per_formula_unit": 0.0, "formation_energy_with_spin_orbit_eV_per_atom": -0.721, "band_gap_with_spin_orbit_eV": 0.0, "states_at_fermi_level_with_spin_orbit_per_eV_per_atom": null, "dimensions_of_bonding": 3, "is_polar": false, "nearest_neighbours_Å": {"Cu–Sb": 2.58, "Mn–Sb": 2.72, "Ca–Sb": 3.21}, "neighbours": {"Ca1": "6 Sb at 3.29 Å and 6 Cu at 3.32 Å", "Ca2": "6 Sb (3 at 3.21 and 3 at 3.29 Å) and 3 Cu at 3.27 Å", "Mn": "4 Sb (1 at 2.72 and 3 at 2.76 Å) and 3 Mn at 3.11 Å", "Cu": "3 Sb at 2.58 Å and 6 Ca (3 at 3.27 and 3 at 3.32 Å)", "Sb1": "3 Cu at 2.58 Å and 6 Ca at 3.29 Å", "Sb2": "4 Mn (1 at 2.72 and 3 at 2.76 Å) and 3 Ca at 3.21 Å"}, "shortest_distances_of_other_pairs_Å": {"Ca–Mn": 3.88}, "lowest_mixture_of_other_formulas": [{"formula": "CaCuSb", "space_group": "P6_3/mmc", "share_of_atoms": 0.545, "formation_energy_eV_per_atom": -0.791, "structure_is_from": "the Materials Project"}, {"formula": "CaMn2Sb2", "space_group": "P-3m1", "share_of_atoms": 0.455, "formation_energy_eV_per_atom": -0.643, "structure_is_from": "the Materials Project"}], "energy_above_that_mixture_meV_per_atom": 1}, "notes_on_the_results": {"notes": ["The values with spin–orbit coupling rest on a further run, with no atom moved and the spins started along c. All the others leave it out. The states vary steeply with energy near the Fermi level, so their average can be far from the density at that level itself.", "The states at the Fermi level are averaged over about 0.1 eV. Its bands overlap so little that this average may be what gives it most of them, so they and the Sommerfeld coefficient are only rough.", "The formation energy is relative to fcc Ca, antiferromagnetic δ-Mn (lower in r²SCAN than its usual form), fcc Cu and rhombohedral Sb.", "Any gap is under 0.05 eV, as the valence and conduction bands touch or nearly do. They are at most 0.03 eV apart.", "With spin–orbit coupling it has no gap, as the valence and conduction bands overlap by at least 0.09 eV.", "Its bands, in r²SCAN, touch or overlap only slightly, and that functional can close a real gap."]}, "run_times": {"relaxation_and_ground_state": ["The learned potential PET-OMat, first guess at the structure, which DFT may not use (11 atoms): 10 s on 4 vCPUs (Intel Xeon).", "r²SCAN single point (11 atoms, 50 k-points, spin-polarised): 16 s on 4 vCPUs (AMD EPYC).", "r²SCAN single point, 14 runs (spin-polarised): from 7 s (11 atoms, 225 k-points, light settings) to 2.7 min (44 atoms, 144 k-points) on 16 vCPUs, summing to 8.4 min.", "r²SCAN relaxation, 3 runs (spin-polarised, 5 steps): from 18 s (11 atoms, 225 k-points) to 87 s (44 atoms, 25 k-points) on 16 vCPUs, summing to 2.8 min.", "r²SCAN single point with band energies, 2 runs (22 atoms, 288 k-points, spin-polarised): 40 s (bands at 19 k-points) and 59 s (bands at 60 k-points) on 16 vCPUs (AMD EPYC).", "r²SCAN single point with density of states (22 atoms, 49 k-points, 392-point k-mesh for the density of states, spin-polarised): 32 s on 16 vCPUs (AMD EPYC).", "r²SCAN+SOC single point with density of states (22 atoms, 49 k-points, 392-point k-mesh for the density of states): 1.7 min on 16 vCPUs (AMD EPYC).", "r²SCAN+SOC single point with band energies (22 atoms, 49 k-points, bands at 9 k-points): 39 s on 16 vCPUs (AMD EPYC).", "Together these used 4.2 vCPU-hours."]}}